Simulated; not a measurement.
{"formula": "La2S3", "space_group": "Pnma", "property": "lattice thermal conductivity", "of": {"temperature_K": 600}, "method": {"name": "the phonons' Boltzmann equation with three-phonon, four-phonon and isotope scattering, and wave-like tunnelling between branches, on forces from r²SCAN+rVV10", "program": "The DFT code, phono3py 4.13 and FourPhonon 1.3, with our own scripts for the force constants", "known_error": "In our test of r²SCAN near 300 K on 44 crystals that are bonded in three dimensions, it lay typically 13% above single crystals' measured values and 50% above polycrystals', and one in ten was off by a factor of 2."}, "notes": ["The conductivity is a mean over directions, for the perfect lattice as it is at 0 K, whether or not that survives to this temperature.", "The force constants were fitted to the forces in 70 randomly displaced supercells, with Born charges found by perturbation theory with r²SCAN.", "The strongest bonds set the cubic forces' share, which says little of a loosely held atom.", "The carriers' medians are weighted by the heat that each mode carries, and that of the free path needn't be the product of the other two. These medians follow whichever modes still carry the heat, so more scattering can raise them.", "Branches are counted from the lowest at each wavevector.", "The phonons' mesh has 315 wavevectors, and a listed mode's share of the heat is that of all its equivalent wavevectors together. The modes nearest Γ also stand for the longer waves that the mesh misses, so their shares, and those of the lowest frequencies, depend on the mesh.", "Tunnelling between branches is in the conductivity, and is left out of the shares of the heat and of the medians.", "The grains' walls are taken to scatter every phonon. The values by axis within one grain have the bulk crystal's tunnelling.", "An element's sites are numbered in the order in which the structure lists them.", "Wavevectors q are in the reciprocal axes of the conventional cell.", "The remaining notes are on the crystal's structure and ground state.", "The gap in r²SCAN+rVV10 is typically 20 to 30% too narrow, by our tests."], "caution": "The crystal's structure or ground state is in some doubt; see the notes after the results.", "structure": {"cell": {"a": 7.587, "b": 4.15, "c": 15.844}, "sites": [["La", "4c", 0.145, 0.25, 0.2045], ["La", "4c", 0.2645, 0.25, 0.9558], ["S", "4c", 0.0103, 0.25, 0.3903], ["S", "4c", 0.1462, 0.25, 0.7802], ["S", "4c", 0.3714, 0.25, 0.567]], "relaxed_in": "r²SCAN+rVV10", "starting_structure": "a measured one from the Crystallography Open Database"}, "values": {"conductivity_W_per_m_K": 1.5, "conductivity_by_axis_W_per_m_K": {"a": 1.4, "b": 1.9, "c": 1.2}, "isotopically_pure_conductivity_W_per_m_K": 1.5, "conductivity_in_100_nm_grains_W_per_m_K": 1.3, "conductivity_by_axis_within_one_100_nm_grain_W_per_m_K": {"a": 1.2, "b": 1.6, "c": 1.0}, "frequency_below_which_heat_is_carried_in_100_nm_grains_cm-1": {"50%": 58, "90%": 134}, "percent_of_heat_by_the_lowest_three_branches_in_100_nm_grains": 44, "lattice_thermal_diffusivity_mm2_per_s": 0.92, "isochoric_heat_capacity_MJ_per_m3_K": 1.63, "heat_carriers": {"median_free_path_nm": 10, "median_speed_km_per_s": 2.4, "median_lifetime_ps": 4.1, "percent_of_heat_capacity_that_carries_half_the_heat": 1.3}, "frequency_below_which_heat_is_carried_cm-1": {"50%": 52, "90%": 127}, "percent_of_heat_by_frequency_cm-1": {"0 to 20": 8, "20 to 40": 25, "40 to 60": 25, "60 to 80": 12, "80 to 100": 9, "100 to 120": 9, "120 to 140": 5, "140 to 160": 2, "over 160": 5}, "percent_of_heat_by_branch": {"1": 17, "2": 18, "3": 15, "4": 6, "5": 8, "6": 2, "7 to 60": 33}, "modes_that_carry_the_most_heat": [{"branch": 3, "at": "q = (0, 1/15, 0)", "equivalent_wavevectors": 2, "frequency_cm-1": 28, "speed_km_per_s": 5.2, "lifetime_ps": 25, "percent_of_heat": 4.2}, {"branch": 3, "at": "q = (1/7, 1/15, 0)", "equivalent_wavevectors": 4, "frequency_cm-1": 42, "speed_km_per_s": 4.9, "lifetime_ps": 10.0, "percent_of_heat": 3.1}, {"branch": 5, "at": "q = (1/7, 1/15, 1/3)", "equivalent_wavevectors": 8, "frequency_cm-1": 54, "speed_km_per_s": 4.5, "lifetime_ps": 5.8, "percent_of_heat": 2.9}, {"branch": 3, "at": "q = (1/7, 0, 0)", "equivalent_wavevectors": 2, "frequency_cm-1": 29, "speed_km_per_s": 4.5, "lifetime_ps": 16, "percent_of_heat": 2.5}, {"branch": 5, "at": "q = (1/7, 0, 1/3)", "equivalent_wavevectors": 4, "frequency_cm-1": 47, "speed_km_per_s": 4.2, "lifetime_ps": 9.2, "percent_of_heat": 2.4}, {"branch": 2, "at": "q = (1/7, 1/15, 1/3)", "equivalent_wavevectors": 8, "frequency_cm-1": 30, "speed_km_per_s": 2.7, "lifetime_ps": 11, "percent_of_heat": 1.9}, {"branch": 1, "at": "q = (1/7, 1/15, 0)", "equivalent_wavevectors": 4, "frequency_cm-1": 21, "speed_km_per_s": 2.5, "lifetime_ps": 22, "percent_of_heat": 1.7}, {"branch": 2, "at": "q = (0, 1/15, 0)", "equivalent_wavevectors": 2, "frequency_cm-1": 16, "speed_km_per_s": 2.9, "lifetime_ps": 30, "percent_of_heat": 1.6}], "heat_capacity_weighted_anharmonic_linewidth_percent_of_frequency": 3.9, "cubic_forces_at_classical_thermal_displacements_percent_of_harmonic": 22, "four_phonon_percent_of_heat_carrying_phonons_scattering": 8, "tunnelling_percent_of_conductivity": 17}, "ground_state": {"method": "r²SCAN+rVV10", "program": "dft", "energy_above_hull_meV_per_atom": 0, "magnetic_order": "none"}, "notes_on_the_results": {"notes": ["The conductivity would be 7% higher without four-phonon scattering, and unchanged in the relaxation-time approximation.", "Our own correction for the longest sound waves, which phono3py's mesh samples poorly, gives 10% of the conductivity.", "Tunnelling isn't calculated again for the mean values without four-phonon scattering, with one isotope of each element and in grains, but is held at 0.26 W/(m K).", "By the fitted force constants, the lowest optical mode at Γ is 50 cm⁻¹, moving the atoms mostly along a, with 85% of its kinetic energy on La (77% on La1) and 15% on S (11% on S2); and the lowest mode of the waves that double the cell, at q = (0, 0, 1/2), is 28 cm⁻¹, moving the atoms mostly along b, with 76% of its kinetic energy on La (39% on La2 and 37% on La1) and 24% on S. Under 40 cm⁻¹ the fit can be off by tens of cm⁻¹, and can hide a weak instability.", "A separate calculation of its harmonic spectrum, by frozen waves, found no imaginary mode at its own wavevectors.", "The remaining notes are on the crystal's structure and ground state.", "Learned potentials relaxed some other structures of this formula and put them higher, and DFT didn't calculate them, so one may still be lower."]}, "run_times": {"this_property": ["Drawing of randomly displaced supercells: 1 s on 4 vCPUs (AMD EPYC).", "r²SCAN+rVV10 single point, 74 runs: from 12 s (60 atoms, 4 k-points) to 67 s (100 atoms, 2×2×2 k-mesh) on 16 vCPUs, summing to 32 min.", "r²SCAN DFPT permittivity and Born charges with their ground state (20 atoms, 40 k-points, further k-points of its own for the field's response): 56 s on 16 vCPUs (AMD EPYC).", "phono3py and FourPhonon, phonon Boltzmann transport with three-phonon scattering and randomly sampled four-phonon processes, after a fit of force constants to given forces (20 atoms, 315 three-phonon q-points): 2.5 min on 16 vCPUs (AMD EPYC).", "Together these used 9.5 vCPU-hours."]}}